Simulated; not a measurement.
{"formula": "YCrO3", "space_group": "Pnma", "property": "magnetic ordering temperature, exchange couplings and magnons", "method": {"name": "r²SCAN+U (U = 1 eV on Cr) fit to collinear orders' energies, with a classical Monte Carlo", "program": "The DFT code and UppASD 6.0.2", "known_error": "On oxides and fluorides with a U it was mostly too low, and came within a quarter of the measured ordering temperature for 7 of 9 in our first test but only 1 of 11 in a second, where it gave 0.1 to 2 times the measured one, and it was far too high for a ferromagnetic iodide."}, "notes": ["The couplings are from the energies of collinear orders, with the relaxed crystal held. 20 runs were made, in cells of up to 40 atoms. The k-meshes have 24 to 54 points.", "The magnons are from linear spin-wave theory without anisotropy.", "The Curie–Weiss temperature is much rougher than an ordering temperature, and can have the wrong sign where couplings compete.", "A coupling's neighbours are the number of such pairs that an atom of its first site has, on average.", "With the same couplings, quantum spins S would have mean-field and Curie–Weiss temperatures (S + 1)/S times as large as these classical ones.", "With a U the couplings and magnons may still be too strong. Classical spins order too low, which can hide that in the temperature.", "The remaining notes are on the crystal's structure and ground state.", "In our tests on oxides, the gap in r²SCAN with a U missed measured ones by 0.5 eV on average, and was about as often too wide as too narrow.", "r²SCAN+U can choose the wrong magnetic order, or give one to a crystal that really has none."], "values": {"neel_temperature_K": 71, "mean_field_temperature_K": 99, "curie_weiss_temperature_K": -102, "model_keeps_the_order": true, "magnon_bandwidth_meV": 18, "fastest_magnon_speed_km_per_s": 6.1, "mean_spins_with_what_they_induce_μB": {"Cr": 3.0}, "chief_couplings": [{"pair": "Cr–Cr", "distance_Å": 3.77, "neighbours": 2, "spins": "opposed", "J_meV": -3.48}, {"pair": "Cr–Cr", "distance_Å": 3.81, "neighbours": 4, "spins": "opposed", "J_meV": -4.75}, {"pair": "Cr–Cr", "distance_Å": 5.25, "neighbours": 2, "spins": "parallel", "J_meV": 0.07}, {"pair": "Cr–Cr", "distance_Å": 5.36, "neighbours": 4, "spins": "parallel", "J_meV": -0.14}, {"pair": "Cr–Cr", "distance_Å": 5.36, "neighbours": 4, "spins": "parallel", "J_meV": -0.04}, {"pair": "Cr–Cr", "distance_Å": 5.53, "neighbours": 2, "spins": "parallel", "J_meV": -0.25}, {"pair": "Cr–Cr", "distance_Å": 6.46, "neighbours": 4, "spins": "opposed", "J_meV": -0.02}, {"pair": "Cr–Cr", "distance_Å": 7.55, "neighbours": 2, "spins": "parallel", "J_meV": 0.17}, {"pair": "Cr–Cr", "distance_Å": 7.62, "neighbours": 2, "spins": "parallel", "J_meV": 0.19}]}, "measured": ["The measured magnetic order is antiferromagnetic, in a G-type pattern, at 12 K, by neutron diffraction, on a powder (Zhu et al., arXiv:2007.08985, 2020).", "The measured Néel temperature is 141.5 K, by magnetometry, on a single crystal (Zhu et al., arXiv:2007.08985, 2020).", "A real order can be non-collinear, or repeat over a longer distance than any of the few arrangements that are calculated.", "Measured: Néel temperature 141 K (perovskite).", "Measured: Néel temperature 142 K (orthorhombic).", "Measured: Néel temperature 141 K (Cr sublattice)."], "structure": {"cell": {"a": 5.532, "b": 7.548, "c": 5.246}, "sites": [["Y", "4c", 0.0671, 0.25, 0.4821], ["Cr", "4a", 0, 0, 0], ["O", "4c", 0.4638, 0.25, 0.6065], ["O", "8d", 0.1985, 0.5544, 0.6937]], "relaxed_in": "r²SCAN+U (U = 1 eV on Cr)", "starting_structure": "a calculated one from the Materials Project"}, "ground_state": {"method": "r²SCAN+U", "program": "dft", "energy_above_hull_meV_per_atom": 0, "magnetic_order": "antiferromagnetic"}, "notes_on_the_results": {"notes": ["They are fitted to E = −Σ J e·e over pairs of unit vectors, so a positive J favours parallel spins. There are 10 couplings, out to 7.6 Å, which take in those of longer bonds. Of the couplings, 1 is too small to tell from none, and taken as none. The fit misses the energies by 0.03 meV per spin, where those energies span 26 meV per spin.", "All of one atom's couplings add up to: Cr +25.6 meV. In such a sum each counts as positive where it favours this order. In the model, parallel spins lie 26 meV per spin above this order, with the structure held.", "In the model this order is stable against every small turn, so no spiral, canting or other order lies lower."]}, "run_times": {"this_property": ["r²SCAN+U single point, 4 runs (20 atoms, 54 k-points, spin-polarised): 22 to 34 s each on 4 vCPUs (AMD EPYC), summing to 1.9 min.", "r²SCAN+U single point, 16 runs (40 atoms, spin-polarised): from 10 s (3×3×3 k-mesh) to 72 s (24 k-points) on 16 vCPUs, summing to 6.3 min.", "UppASD, classical Heisenberg Monte Carlo temperature scan with the model's ground state and spin waves (4 spins and 52 couplings per cell, supercells of some thousands of spins): 20 s on 16 vCPUs (AMD EPYC).", "Together these used 1.9 vCPU-hours."]}}